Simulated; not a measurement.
{"material": "amorphous Ge₂₃Sn₁₄Si₆Te₅₇", "family": "selector and phase-change alloys", "design": {"base": "Te", "second": "Si", "second_percent": 6, "third": "Sn", "third_percent": 14, "fourth": "Ge", "fourth_percent": 23}, "nominal_atomic_percent": {"Ge": 23.0, "Si": 6.0, "Sn": 14.0, "Te": 57.0}, "method": "One cell of this glass, which learned potentials quenched from the melt and DFT then relaxed. One cell's values scatter about the glass's. The melts were cooled under a load, which was chosen to bring six trial glasses near their measured densities. So fast a quench leaves more disorder than a real glass has, and the composition may really crystallise or unmix. VASP then calculated the cells in r²SCAN+rVV10 at one k-point, without spin. A cell counts as relaxed if no force is over 0.15 eV/Å. A learned potential proposes how the ions follow a strain or a field, and directions in which it slides are pinned. That can leave one cell's modulus a fifth too high. The moduli are Voigt's averages, an upper bound. Neighbours are counted within 0.4 Å of the sum of their covalent radii but not across four-membered rings, and their means are over the atoms. The mean bond length averages each kind of bond's median. The formation energy is from the elements' crystals and molecules, whose runs had their own cutoff and k-meshes, with no correction. The electrons' responses are plain r²SCAN's. The spectrum is of independent electrons on a finer mesh, with the empty bands raised by HSE06's shift. Tauc's line is fitted where α is 100,000 to 400,000 per cm. The index is at 1550 nm, from that spectrum alone. The index leaves out the defects' absorption, below the Tauc gap or under 0.25 eV in r²SCAN. A nearly gapless cell's index can be a fifth from the others'.", "check_against_measurements": {"summary": "Against measurements on chalcogenide films and glasses, this method's mean error, and its root-mean-square error in a change, were: density 3% low and 4% (32 cases, and 1 with no value); Young's modulus 14% low and 20% (32 cases); index 7% high and 11% (18 cases); dielectric constant κ 4% high and 24% (8 cases, and 2 with no value); Tauc gap 22% low and 29% (27 cases). Over amorphous materials of all sorts, they were 1% high and 2% for 50 bond lengths, and 1% high and 13% for 53 coordination numbers. Between like materials the Tauc gap did no better than predicting no change. There were too few cases to judge dielectric constant κ. No formation energy or thermal conductivity was compared.", "properties": {"density": {"bar": "met", "least_change_taken_as_resolved": "10%"}, "Young's modulus": {"bar": "missed, with an error in a change of 20%, against a bar of 13% and 44% for predicting no change", "least_change_taken_as_resolved": "22%"}, "refractive index": {"bar": "missed, with an error in a change of 11%, against a bar of 3.5% and 22% for predicting no change", "least_change_taken_as_resolved": "13%"}, "mean bond length": {"bar": "missed, with an error in a change of 2.7% among films, against a bar of 2% and 22% for predicting no change", "least_change_taken_as_resolved": "4%"}, "mean coordination number": {"bar": "missed, with an error in a change of 13% (15% among films), against a bar of 10% and 69% for predicting no change", "least_change_taken_as_resolved": "17%"}}, "failed": {"Tauc gap, between like materials": "an error in a change of 29%, against a bar of 9% and 24% for predicting no change"}}, "atoms_in_the_cell": {"Ge": 23, "Si": 6, "Sn": 14, "Te": 57}, "density_g_per_cm3": 5.495, "youngs_modulus_gpa": 26.193, "mean_coordination": 2.88, "mean_bond_length_angstrom": 2.778, "formation_energy_ev_per_atom": -0.031, "bulk_modulus_gpa": 20.851, "shear_modulus_gpa": 10.148, "failures": [], "structure_from_the_learned_potential": {"cubic_cell_side_angstrom": 14.747, "positions_angstrom": {"Ge": [[2.153, 8.253, 12.526], [3.934, 6.401, 2.418], [12.488, 9.252, 0.502], [2.391, 9.086, 7.823], [13.673, 6.769, 11.206], [4.904, 10.658, 1.639], [2.478, 11.7, 7.874], [8.431, 13.977, 1.318], [9.402, 8.443, 13.612], [8.258, 9.18, 7.0], [9.356, 3.539, 0.392], [9.644, 4.973, 11.106], [11.769, 13.083, 10.135], [2.759, 12.817, 4.609], [13.839, 6.692, 6.981], [5.877, 11.331, 12.678], [12.995, 3.546, 9.1], [5.246, 3.472, 14.494], [8.969, 2.305, 8.221], [5.141, 2.352, 7.81], [6.308, 6.613, 2.869], [6.242, 4.509, 10.84], [0.452, 12.216, 11.377]], "Si": [[11.807, 12.728, 2.616], [13.586, 1.338, 2.606], [4.759, 14.317, 14.507], [12.97, 0.286, 10.64], [5.097, 14.683, 2.031], [11.276, 1.527, 2.413]], "Sn": [[0.186, 8.328, 3.473], [2.542, 3.582, 5.479], [12.936, 2.579, 13.384], [7.89, 11.231, 10.668], [5.437, 3.117, 4.228], [2.489, 4.698, 9.829], [11.161, 11.045, 6.965], [8.359, 0.402, 10.388], [12.546, 0.324, 6.358], [5.65, 7.505, 13.493], [12.706, 5.269, 1.679], [9.666, 9.724, 3.52], [4.241, 9.261, 5.599], [2.371, 1.23, 10.26]], "Te": [[14.401, 14.502, 12.631], [4.569, 4.876, 7.519], [10.356, 13.729, 8.099], [4.436, 9.234, 11.41], [10.641, 0.954, 0.057], [12.922, 6.388, 4.534], [7.114, 14.111, 13.59], [10.353, 3.716, 3.084], [1.364, 7.524, 10.014], [11.658, 9.186, 12.631], [2.549, 6.743, 4.571], [7.337, 9.926, 14.568], [14.384, 2.164, 4.795], [10.009, 7.738, 5.746], [11.147, 2.85, 6.795], [3.374, 1.442, 13.655], [10.028, 12.736, 12.005], [3.387, 4.006, 1.724], [14.626, 3.039, 1.075], [4.649, 12.331, 6.4], [10.322, 7.655, 1.267], [0.452, 10.278, 13.127], [12.107, 6.428, 8.958], [4.02, 5.211, 12.591], [6.615, 13.097, 9.057], [14.07, 13.684, 1.943], [14.396, 0.909, 8.715], [3.587, 12.143, 14.156], [8.308, 4.818, 8.66], [0.694, 12.79, 6.232], [0.01, 9.144, 6.659], [7.243, 5.238, 4.776], [14.5, 7.344, 0.566], [2.974, 1.084, 7.251], [2.516, 10.786, 3.027], [0.505, 4.566, 7.5], [3.462, 8.236, 0.65], [11.357, 4.966, 13.849], [2.929, 0.351, 3.283], [8.086, 7.177, 11.687], [12.45, 10.707, 3.949], [5.977, 8.506, 7.889], [14.661, 4.207, 11.542], [13.565, 11.32, 9.489], [6.771, 1.861, 2.014], [7.232, 5.742, 0.622], [9.718, 9.575, 9.163], [8.008, 3.23, 12.46], [6.475, 9.099, 3.606], [2.826, 12.863, 10.279], [8.503, 11.496, 5.756], [11.186, 2.012, 10.952], [10.403, 14.435, 3.959], [5.443, 1.887, 10.336], [10.136, 11.804, 0.973], [7.102, 1.515, 6.329], [6.39, 12.793, 3.001]]}}, "structure_relaxed_by_dft": {"cubic_cell_side_angstrom": 14.822, "positions_angstrom": {"Ge": [[2.141, 8.105, 12.63], [3.915, 6.377, 2.489], [12.524, 9.374, 0.361], [2.394, 9.119, 7.879], [13.801, 6.638, 11.442], [4.92, 10.668, 1.629], [2.428, 11.723, 7.908], [8.474, 14.091, 1.411], [9.387, 8.588, 13.634], [8.337, 9.292, 7.088], [9.359, 3.635, 0.485], [9.632, 5.17, 11.027], [11.789, 13.144, 10.091], [2.811, 12.924, 4.631], [13.852, 6.705, 7.102], [5.655, 11.467, 12.671], [13.14, 3.575, 9.165], [5.136, 3.555, 14.613], [9.037, 2.345, 8.414], [5.205, 2.351, 7.955], [6.284, 6.667, 2.959], [6.179, 4.435, 10.925], [0.416, 12.163, 11.438]], "Si": [[11.86, 12.736, 2.557], [13.675, 1.232, 2.49], [4.764, 14.442, 14.622], [13.046, 0.276, 10.602], [5.143, 14.82, 2.07], [11.371, 1.527, 2.363]], "Sn": [[0.107, 8.374, 3.53], [2.788, 3.702, 5.476], [12.778, 2.776, 13.436], [8.053, 11.242, 10.837], [5.701, 3.146, 4.454], [2.418, 4.583, 9.716], [11.298, 10.761, 6.824], [8.425, 0.583, 10.932], [12.519, 0.501, 6.369], [5.598, 7.485, 13.597], [12.984, 5.192, 1.707], [9.631, 9.739, 3.412], [4.209, 9.329, 5.665], [2.31, 1.243, 10.246]], "Te": [[14.421, 14.466, 12.62], [4.63, 4.91, 7.576], [10.361, 13.721, 7.971], [4.374, 9.209, 11.537], [10.594, 1.069, 14.819], [13.01, 6.343, 4.602], [7.134, 14.159, 13.711], [10.487, 3.694, 3.138], [1.338, 7.389, 10.066], [11.67, 9.183, 12.586], [2.553, 6.812, 4.64], [7.236, 10.043, 14.53], [14.471, 1.986, 4.715], [10.187, 7.909, 5.795], [11.173, 2.984, 6.924], [3.381, 1.484, 13.722], [10.176, 12.799, 12.07], [3.219, 4.068, 1.688], [14.734, 2.865, 0.858], [4.649, 12.378, 6.461], [10.393, 7.732, 1.187], [0.469, 10.216, 13.216], [12.201, 6.37, 9.196], [3.97, 5.221, 12.634], [7.586, 13.258, 8.87], [14.122, 13.642, 1.834], [14.488, 0.945, 8.677], [3.461, 12.332, 14.285], [8.304, 4.902, 8.672], [0.714, 12.842, 6.193], [14.814, 9.149, 6.741], [7.456, 5.365, 4.815], [14.536, 7.482, 0.58], [3.002, 1.158, 7.319], [2.566, 10.822, 3.119], [0.467, 4.51, 7.442], [3.475, 8.283, 0.726], [11.369, 5.187, 14.053], [2.987, 0.419, 3.337], [8.026, 7.278, 11.768], [12.473, 10.652, 3.835], [6.004, 8.661, 7.915], [14.793, 4.049, 11.691], [13.653, 11.428, 9.417], [6.791, 1.955, 2.074], [7.205, 5.869, 0.673], [9.803, 9.584, 9.25], [8.113, 3.386, 12.55], [6.459, 9.192, 3.66], [2.784, 12.894, 10.31], [8.673, 11.53, 5.658], [11.262, 2.019, 10.959], [10.539, 14.499, 3.93], [5.42, 1.751, 10.47], [10.109, 11.909, 0.936], [7.172, 1.517, 6.438], [6.44, 12.903, 3.021]]}}, "run_times": ["melt and quench on a learned NEP in LAMMPS, and an anneal on PET-MAD-S 1.6, 6 runs (100 atoms): 1,119 to 1,356 s each on 4 vCPUs (AMD EPYC).", "r²SCAN+rVV10 relaxation in VASP, 5 runs (100 atoms): 648 to 1,955 s each on 16 vCPUs (AMD EPYC, Intel Xeon).", "a step, with no result, 3 runs: 104 to 5,161 s each on 16 vCPUs (AMD EPYC, Intel Xeon).", "r²SCAN+rVV10 elastic constants in VASP, 5 runs (100 atoms): 1,229 to 2,148 s each on 16 vCPUs (AMD EPYC).", "HSE06 levels in VASP, 3 runs (100 atoms): 188 to 255 s each on 16 vCPUs (AMD EPYC, Intel Xeon).", "r²SCAN optical spectrum in VASP, 3 runs (100 atoms): 505 to 1,088 s each on 16 vCPUs (AMD EPYC, Intel Xeon)."]}